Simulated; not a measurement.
{"material": "Li13Sn5", "space_group": "P-3m1 (164)", "method": "Plane-wave PAW DFT in our DFT code, on a perfect, fully ordered crystal, which may really be disordered, or stable only at another pressure or temperature. The main method, r²SCAN, relaxed it at 0 K within its space group, and searched its primitive cell for a lower electronic or magnetic state. Its Fermi surface is in r²SCAN, PBEsol, LAK (the meta-GGA of Lebeda, Aschebrock and Kümmel), HSE06 and r²SCAN with spin–orbit coupling, all from that structure and any moments, with no further search. Spin–orbit coupling is left out unless it's named. The interpolated bands were cut into sheets at a row of energies, for a thermal mean at 295 K, and Chambers's formula was summed over the electrons' semiclassical orbits on them, without magnetic breakdown. Except in any section on phonons, the scattering isn't calculated. Every state is assumed to have either the same mean free path λ or the same relaxation time, whose size then cancels from the weak-field Hall coefficient.", "definitions": "The Hall tensor R is that of E = (R B) × J, and is negative for electrons. Its mean is a third of its trace. The Hall density is 1/|eR|, from that mean, and counts the carriers only for a single round pocket. ρλ is the resistivity times an equal path, and its mean is that of the mean conductivity. The Hall mobility is the size of the mean R over the mean resistivity, so in an anisotropic metal it mixes directions. It's left out where the anisotropy is extreme, or puts it above the mobility for every choice of axes. The ballistic conductance is per area of the named plane. x lies along a, y in the plane of a and b, and z at right angles to both.", "tests": "Our tests, as shares of a Hall tensor's largest component (or of 0.5e-10 m³/C, if that is more), for assumed scattering: in the main method, finer meshes and sheets moved about 4,000 metals' tensors at 0 K by a median 0.3%, about one in 100 by over 10%, and the worst by 56%. Our own sum over the triangles stands in for the orbits where the usual sheets failed, where ρλ differs over tenfold between directions, or where the tensors at 0 and 295 K lie very far apart. In PBEsol, VASP with BoltzTraP2 repeated 131 cells of up to 8 atoms within a median 2.5% for equal paths and 5% for equal times, though a tenth were over about 20% off, and the worst 73%. The finer settings moved the mean transverse magnetoresistance at 100 T nm by a median 0.3% of itself and up to 20%, where it's over 0.001%. HSE06's k-mesh is twice as coarse as the others', and neither it nor the phonons' meshes were tested.", "lab_check": "Our Hall coefficients missed their lab check, which was fixed beforehand for equal paths. In 15 nonmagnetic compounds at room temperature, two of them silicides and none an aluminide, the main method's differed from the measured ones by a median 59%, with one sign wrong, and 5 of 14 elements' signs were wrong too. For equal times the compounds' differed by 57%, with no sign wrong. With the phonons' own scattering they differed by 39%, with no sign wrong, in the 14 that gave a value. Most of the measurements are of films or were read off figures, and three doubtful ones were left out. Other studies of three of our worst misses, which we looked for only afterwards, differ from those used by up to tenfold and lie nearer to ours, so these figures may overstate our errors up to twofold.", "series": ["The Li–Sn system: Hall coefficients"], "doubts": ["Some of these results are doubtful; see the notes after them."], "with_the_phonons'_scattering": "Its phonons weren't calculated, so its stability is unchecked too.", "Hall_coefficient_at_295_K_for_assumed_scattering_1e-10_m3_C": {"r²SCAN": {"equal_mean_free_paths": {"field along a": 4.92, "field along c": 2.51, "mean": 4.12}, "equal_relaxation_times": {"field along a": 3.92, "field along c": 2.63, "mean": 3.49}}, "PBEsol": {"equal_mean_free_paths": {"field along a": 4.82, "field along c": 2.52, "mean": 4.05}, "equal_relaxation_times": {"field along a": 3.92, "field along c": 2.65, "mean": 3.5}}, "LAK": {"equal_mean_free_paths": {"field along a": 4.87, "field along c": 2.5, "mean": 4.08}, "equal_relaxation_times": {"field along a": 3.85, "field along c": 2.47, "mean": 3.4}}, "HSE06": {"equal_mean_free_paths": {"field along a": 5.01, "field along c": 2.52, "mean": 4.18}, "equal_relaxation_times": {"field along a": 4.06, "field along c": 2.66, "mean": 3.6}}, "r²SCAN with spin–orbit coupling": {"equal_mean_free_paths": {"field along a": 4.8, "field along c": 2.65, "mean": 4.09}, "equal_relaxation_times": {"field along a": 3.85, "field along c": 2.7, "mean": 3.47}}}, "its_mean_for_equal_paths": {"sign": "All 5 methods with a value have it positive, though they share that assumption.", "range_across_methods_1e-10_m3_C": 0.13, "as_percent_of_their_mean_size": 3.2}, "from_that_mean": {"r²SCAN": {"sign": "as of holes", "Hall_density_1e22_per_cm3": 1.52, "Hall_density_per_atom": 0.273, "Hall_mobility_for_each_nm_of_path_cm2_V_s": 1.61}, "PBEsol": {"sign": "as of holes", "Hall_density_1e22_per_cm3": 1.54, "Hall_density_per_atom": 0.277, "Hall_mobility_for_each_nm_of_path_cm2_V_s": 1.59}, "LAK": {"sign": "as of holes", "Hall_density_1e22_per_cm3": 1.53, "Hall_density_per_atom": 0.276, "Hall_mobility_for_each_nm_of_path_cm2_V_s": 1.6}, "HSE06": {"sign": "as of holes", "Hall_density_1e22_per_cm3": 1.49, "Hall_density_per_atom": 0.269, "Hall_mobility_for_each_nm_of_path_cm2_V_s": 1.63}, "r²SCAN with spin–orbit coupling": {"sign": "as of holes", "Hall_density_1e22_per_cm3": 1.53, "Hall_density_per_atom": 0.275, "Hall_mobility_for_each_nm_of_path_cm2_V_s": 1.58}}, "by_band_in_r²SCAN_for_equal_paths": {"about": "The bands near the Fermi level, upwards in energy, but for those with next to no part. Two that a screw axis sticks together on a face of the zone count as one.", "bands": [{"percent_of_the_conductivity": 6.3, "part_of_the_mean_Hall_coefficient_1e-10_m3_C": 0.538}, {"percent_of_the_conductivity": 9.3, "part_of_the_mean_Hall_coefficient_1e-10_m3_C": 0.592}, {"percent_of_the_conductivity": 11.9, "part_of_the_mean_Hall_coefficient_1e-10_m3_C": 0.764}, {"percent_of_the_conductivity": 13.5, "part_of_the_mean_Hall_coefficient_1e-10_m3_C": 0.645}, {"percent_of_the_conductivity": 33.3, "part_of_the_mean_Hall_coefficient_1e-10_m3_C": 3.09}, {"percent_of_the_conductivity": 25.7, "part_of_the_mean_Hall_coefficient_1e-10_m3_C": -1.51}]}, "magnetoresistance": {"about": "The rise of the resistivity in a field, in % and to no finer than 0.001, for equal paths. It depends only on the field times the path. A mean is over fields and currents along x, y and z. These values have no lab check.", "transverse_mean": {"r²SCAN": {"100 T nm": 1.7, "1000 T nm": 59.0}, "PBEsol": {"100 T nm": 1.8, "1000 T nm": 59.0}, "LAK": {"100 T nm": 1.8, "1000 T nm": 60.0}, "HSE06": {"100 T nm": 1.7, "1000 T nm": 59.0}, "r²SCAN with spin–orbit coupling": {"100 T nm": 1.6, "1000 T nm": 58.0}}, "longitudinal_mean": {"r²SCAN": {"100 T nm": 1.2, "1000 T nm": 25.0}, "PBEsol": {"100 T nm": 1.2, "1000 T nm": 25.0}, "LAK": {"100 T nm": 1.2, "1000 T nm": 26.0}, "HSE06": {"100 T nm": 1.2, "1000 T nm": 25.0}, "r²SCAN with spin–orbit coupling": {"100 T nm": 1.0, "1000 T nm": 24.0}}, "in_r²SCAN_at_100_T_nm": {"field along x": {"current along x": 0.58, "current along y": 0.44, "current along z": 3.5}, "field along y": {"current along x": 0.45, "current along y": 0.57, "current along z": 3.5}, "field along z": {"current along x": 1.3, "current along y": 1.3, "current along z": 2.4}}}, "Fermi_surface": {"r²SCAN": {"rho_lambda_1e-16_ohm_m2": {"along a": 21.0, "along c": 45.0, "mean": 25.5}, "mean_speed_1e5_m_s": 8.06, "ballistic_conductance_1e15_S_m2": {"(0001)": 0.208, "(10-10)": 0.333, "(11-20)": 0.329, "(10-11)": 0.324}}, "PBEsol": {"rho_lambda_1e-16_ohm_m2": {"along a": 21.1, "along c": 43.7, "mean": 25.5}, "mean_speed_1e5_m_s": 7.7, "ballistic_conductance_1e15_S_m2": {"(0001)": 0.213, "(10-10)": 0.332, "(11-20)": 0.329, "(10-11)": 0.323}}, "LAK": {"rho_lambda_1e-16_ohm_m2": {"along a": 21.0, "along c": 44.0, "mean": 25.4}, "mean_speed_1e5_m_s": 8.48, "ballistic_conductance_1e15_S_m2": {"(0001)": 0.213, "(10-10)": 0.334, "(11-20)": 0.33, "(10-11)": 0.325}}, "HSE06": {"rho_lambda_1e-16_ohm_m2": {"along a": 21.0, "along c": 45.2, "mean": 25.6}, "mean_speed_1e5_m_s": 8.77, "ballistic_conductance_1e15_S_m2": {"(0001)": 0.208, "(10-10)": 0.332, "(11-20)": 0.328, "(10-11)": 0.323}}, "r²SCAN with spin–orbit coupling": {"rho_lambda_1e-16_ohm_m2": {"along a": 21.2, "along c": 45.2, "mean": 25.8}, "mean_speed_1e5_m_s": 7.91, "ballistic_conductance_1e15_S_m2": {"(0001)": 0.207, "(10-10)": 0.329, "(11-20)": 0.326, "(10-11)": 0.321}}}, "at_0_K": {"Hall_coefficient_1e-10_m3_C": {"r²SCAN": {"equal_mean_free_paths": {"field along a": 4.91, "field along c": 2.5, "mean": 4.11}, "equal_relaxation_times": {"field along a": 3.97, "field along c": 2.58, "mean": 3.51}}}, "largest_change_of_a_component_with_finer_meshes_and_sheets_in_r²SCAN": {"equal_mean_free_paths": {"1e-10_m3_C": 0.009, "percent_of_the_largest_component": 0.2}, "equal_relaxation_times": {"1e-10_m3_C": 0.002, "percent_of_the_largest_component": 0.1}}}, "copper_calculated_likewise": {"Hall_coefficient_at_295_K_1e-10_m3_C": {"with_the_phonons'_scattering": {"r²SCAN": -0.399, "PBEsol": -0.389, "RPBE": -0.477}, "equal_mean_free_paths": {"r²SCAN": -0.357, "PBEsol": -0.358, "LAK": -0.35, "HSE06": -0.375}, "equal_relaxation_times": {"r²SCAN": -0.452, "PBEsol": -0.453, "LAK": -0.444, "HSE06": -0.472}}, "transverse_magnetoresistance_at_100_T_nm_percent": {"r²SCAN": 0.027, "PBEsol": 0.027, "LAK": 0.027, "HSE06": 0.028}}, "structure_in_r²SCAN": {"conventional_cell": {"lengths_A": [4.6851, 4.6851, 17.0536], "angles_deg": [90.0, 90.0, 120.0]}, "primitive_vectors_A": [[4.6851, 0.0, 0.0], [-2.3426, 4.0574, 0.0], [0.0, 0.0, 17.0536]], "fractional_sites": [["Li", 0.0, 0.0, 0.0], ["Li", 0.0, 0.0, 0.1722], ["Li", 0.0, 0.0, 0.8278], ["Li", 0.0, 0.0, 0.337], ["Li", 0.0, 0.0, 0.663], ["Li", 0.3333, 0.6667, 0.0535], ["Li", 0.6667, 0.3333, 0.9465], ["Li", 0.3333, 0.6667, 0.2173], ["Li", 0.6667, 0.3333, 0.7827], ["Li", 0.3333, 0.6667, 0.3895], ["Li", 0.6667, 0.3333, 0.6105], ["Li", 0.3333, 0.6667, 0.5539], ["Li", 0.6667, 0.3333, 0.4461], ["Sn", 0.0, 0.0, 0.5], ["Sn", 0.3333, 0.6667, 0.7227], ["Sn", 0.6667, 0.3333, 0.2773], ["Sn", 0.3333, 0.6667, 0.8912], ["Sn", 0.6667, 0.3333, 0.1088]]}, "notes_on_the_results": {"doubts": ["In r²SCAN its ρλ differs 2.1-fold between directions, so a polycrystal's Hall coefficient can lie far from this mean."]}, "run_times": ["r²SCAN relaxation of the crystal, with a search for lower electronic states, in our DFT code (18 atoms): 59 s on 32 vCPUs (AMD EPYC).", "r²SCAN Fermi sheets at 295 K, with their orbits in a magnetic field, in our DFT code (18 atoms): 294 s on 16 vCPUs (AMD EPYC 9755).", "r²SCAN Fermi sheets at 0 K, with their orbits in a magnetic field, in our DFT code, 2 runs (18 atoms): 35 to 56 s each on 16 vCPUs (Intel Xeon).", "PBEsol Fermi sheets at 295 K, with their orbits in a magnetic field, in our DFT code (18 atoms): 66 s on 16 vCPUs (Intel Xeon).", "LAK Fermi sheets at 295 K, with their orbits in a magnetic field, in our DFT code (18 atoms): 132 s on 16 vCPUs (Intel Xeon).", "HSE06 Fermi sheets at 295 K, with their orbits in a magnetic field, in our DFT code (18 atoms): 86 s on 16 vCPUs (AMD EPYC).", "r²SCAN with spin–orbit coupling Fermi sheets at 295 K, with their orbits in a magnetic field, in our DFT code (18 atoms): 123 s on 16 vCPUs (Intel Xeon)."]}